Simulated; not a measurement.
{"formula": "LaNiPdAl", "space_group": "R3m", "property": "electric field gradients and quadrupole couplings", "method": {"name": "r²SCAN", "program": "our DFT code", "known_error": "In our tests on 74 crystals, 83 quadrupole couplings of various elements lay typically 10% from the measured ones, and within 25% four times in five, though small ones can be far off."}, "notes": ["The gradients are for atoms at rest. Vzz is the tensor's principal value of largest size. A coupling is the size of eQVzz/h, for the isotope's tabulated quadrupole moment Q (Stone, IAEA, INDC(NDS)-0833, 2021).", "The gradient at Pd is what is left of large parts that cancel. In our repeats of gradients over 0.3 × 10²¹ V/m² that passed our other checks, our DFT code's and VASP's sizes differed by over a quarter at 3 of 36 sites of Pd and 12 of 55 of Pt.", "The gradient at Ni is less sure than the known error says. In our repeats of gradients over 0.3 × 10²¹ V/m² that passed our other checks, our DFT code's and VASP's sizes differed by over a quarter at 17 of 48 sites of Ni and 12 of 44 of Ir, against 4% of all others."], "caution": "Some of these results are doubtful; see the notes after them.", "values": {"sites": {"La": {"Vzz_1e21_V_per_m2": -12.0, "asymmetry": 0.0, "isotope": "139La", "quadrupole_coupling_size_MHz": 59.7, "highest_NQR_line_MHz": 12.8}, "Ni": {"Vzz_1e21_V_per_m2": 3.86, "asymmetry": 0.0, "isotope": "61Ni", "quadrupole_coupling_size_MHz": 15.1, "highest_NQR_line_MHz": 7.56}, "Pd": {"Vzz_1e21_V_per_m2": 11.8, "asymmetry": 0.0, "isotope": "105Pd", "quadrupole_coupling_size_MHz": 188, "highest_NQR_line_MHz": 56.3}, "Al": {"Vzz_1e21_V_per_m2": 3.49, "asymmetry": 0.0, "Vzz_axis": "along c", "isotope": "27Al", "quadrupole_coupling_size_MHz": 12.4, "highest_NQR_line_MHz": 3.71}}}, "structure": {"cell": {"a": 4.282, "c": 14.912}, "sites": [["La", "3a", 0, 0, 0], ["Ni", "3a", 0, 0, 0.2012], ["Pd", "3a", 0, 0, 0.7969], ["Al", "3a", 0, 0, 0.5067]], "relaxed_in": "r²SCAN", "starting_structure": "a calculated one from the Alexandria database"}, "ground_state": {"method": "r²SCAN", "program": "our DFT code", "energy_above_hull_meV_per_atom": 81, "magnetic_order": "none"}, "notes_on_the_results": {"notes": ["By Löwdin's projections, Al's p orbital along the axis of Vzz holds 0.72 electrons, and the two across it 0.85 each on average. These counts move charge from anions to cations, so they compare only between sites with like neighbours, and to about 0.03 electron. In our tests an imbalance of under 0.2 electron followed the gradient poorly.", "At La, Ni and Pd, a coarser mesh of k-points may change the gradient by up to a quarter, or by 0.04 × 10²¹ V/m² where it is small."]}, "run_times": {"this_property": ["Our DFT code, r²SCAN single point with electric field gradients, 2 runs (4 atoms): 28 s (5,600 k-points) and 44 s (16,000 k-points) on 16 vCPUs (Intel Xeon).", "Our DFT code, r²SCAN single point (4 atoms, 3,125 k-points): 50 s on 4 vCPUs (Intel Xeon).", "Together these used 23 vCPU-minutes."]}}